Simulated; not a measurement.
{"formula": "ZnInGaO4", "space_group": "R3m", "property": "point defect", "of": {"defect": "Ge on Zn's site"}, "method": {"name": "HSE06 supercell at one k-point, with the atoms relaxed from where r²SCAN left them after a search in PBEsol, and corrected for its size, with r²SCAN's changes of energy in a larger supercell of 175 atoms", "program": "VASP 6.6.1, with our DFT code for the band gap and the permittivities, and pydefect 0.10.1 for the correction", "known_error": "This sort of defect wasn't checked systematically, but donors' levels deeper than 0.1 eV were 0.3 eV from measured ones on average, and anion vacancies' 0.5 eV; those tests had no larger supercell and no relaxation in the hybrid. This method failed a later check on impurities of many sorts, though it would have passed without the cases in Ge. It missed 11 of 52 measured levels, and we allowed at most a fifth. With each missed one put at a band edge, it was off by 17% of the gap on average, and a guess of mid-gap by 24%. That leaves out 54 more, which it hadn't settled or hadn't been run for. Of the 33 in hosts other than Ge it missed 2, and was off by 9%, against that guess's 24%."}, "notes": ["Charges from +2 to 0 were calculated, in a supercell of 63 atoms whose images lie 9.9 Å apart. There, at one mean-value k-point, away from Γ, VASP relaxed eleven defect structures with PBEsol, and then, with r²SCAN, the best at each charge that the defect held. A relaxation stops, often at its first step in the second functional, once it is predicted to gain under 4 meV more in the first or 8 meV in the second, and that gain is counted. One that runs out of steps may have up to 50 meV left. The size correction (after Kumagai and Oba) uses a static permittivity of 9.4 to 13.0 by axis.", "Only the nearest neighbours are listed, so longer bonds may be left out.", "The remaining notes are on the crystal's structure and ground state.", "The gap of an oxide of Zn, Cd, In or tetravalent Sn in r²SCAN is often half the real one."], "caution": "Some of these results are doubtful; see the notes after them.", "values": {"host_band_gap_eV": 3.03, "stable_charges": [2, 1, 0], "further_charges_may_be_stable": true, "transition_levels": [{"charges": "+2/+1", "above_valence_band_eV": 2.92, "below_conduction_band_eV": 0.11, "kind": "shallow donor"}, {"charges": "+1/0", "above_valence_band_eV": 3.0, "below_conduction_band_eV": 0.03, "kind": "shallow donor"}]}, "structure": {"cell": {"a": 3.311, "c": 25.764}, "sites": [["Zn", "3a", 0, 0, 0], ["In", "3a", 0, 0, 0.2157], ["Ga", "3a", 0, 0, 0.4316], ["O", "3a", 0, 0, 0.0977], ["O", "3a", 0, 0, 0.3553], ["O", "3a", 0, 0, 0.5074], ["O", "3a", 0, 0, 0.9235]], "relaxed_in": "r²SCAN", "starting_structure": "a calculated one from the Materials Project"}, "ground_state": {"method": "r²SCAN", "program": "our DFT code", "energy_above_hull_meV_per_atom": 22, "magnetic_order": "none"}, "notes_on_the_results": {"notes": ["VASP then relaxed the perfect cell and two of the defect's structures in HSE06, on the same lattice. The perfect cell's atoms moved by up to 0.02 Å, which gained 0.02 eV, and the defect's structures were given the same moves beforehand. The valence-band top is the perfect cell's highest level, moved by r²SCAN's step from its k-point to the true top. The gap of 3.03 eV is HSE06's by our DFT code on r²SCAN's structure, plus the 0.02 eV by which relaxing widened it at the cell's k-point.", "With r²SCAN, VASP also relaxed the states that are stable or nearly so in a larger supercell, of 175 atoms whose images lie 12.8 Å apart, and corrected them likewise. That changed their energies by −0.06 eV at +2. HSE06 wasn't run in that cell, and its energies at those charges are given the same changes.", "As the Fermi level rises through the gap, the defect's charge goes from +2 to +1, then 0. (+2/+1) is shallow: no deeper state of its electron was found, and a hydrogen-like model with a calculated band mass of 0.23 free-electron masses binds it by roughly 0.11 eV. (+1/0) is shallow: no deeper state of its electron was found, and a hydrogen-like model with a calculated band mass of 0.23 free-electron masses binds it by roughly 0.029 eV. No negative state was found to be stable in the gap.", "Counting from the valence-band top, the study from r²SCAN's energies, in HSE06's gap of 3.01 eV on r²SCAN's structure, has (+2/+1) shallow, about 0.11 eV from the conduction-band bottom by a hydrogen-like model; (+1/0) shallow, about 0.029 eV from the conduction-band bottom by a hydrogen-like model.", "At a charge of +2, it has 4 O at 1.80 Å, where Zn had 4 O at 1.99 Å.", "In HSE06 some of the charge is in a band at a charge of +1, so that state is left out.", "The defect's own relaxation in HSE06 gained 0.03 eV at +2.", "No run was made at a negative charge, since the search stops where PBEsol shows no level of the defect's own for more electrons, so such a state isn't ruled out.", "These further numbers aren't settled. A state at a charge of +1 isn't counted, since some of the charge is in a band. If it is counted, then by HSE06's own states, at +2 and +1, (+2/+1) lies 0.21 eV inside the conduction band. The energy of so spread an electron depends on the cell. At its one k-point, the perfect crystal's lowest empty level lies 0.98 eV above the conduction-band bottom, and the electron gains up to 0.18 eV by exchange with itself.", "A shallow level's depth isn't the hybrid's own, since the model takes its mass and permittivity from the study in r²SCAN. HSE06 often makes so wide a gap too narrow, by a few tenths of an eV or, in the widest, by over 2 eV, so levels may lie further from one edge or both than is given, and one just inside the true gap may be missed.", "The functionals r²SCAN and HSE06 agree that this defect can turn positive (a donor level), and that it is stable at a charge of +2, +1 and 0. A level counts here however deep it is, and needn't dope the crystal. Further charges may be stable in each. Of the levels that can be compared, (+2/+1) differs most: r²SCAN and HSE06 make it shallow by the same hydrogen-like model, and differ by under 1% of the gap. These results aren't independent: the hybrid starts from r²SCAN's structures and spins and tries no other charge, and r²SCAN takes HSE06's band edges. The defect wasn't calculated in DD-RSH-CAM.", "Across a series of dopants on Zn's site in this crystal, r²SCAN, HSE06 and DD-RSH-CAM mostly agree on the trend of the levels that all three give as values. Among 15 dopants, 74 pairs of those levels have the same charges and lie at least 5% of the gap apart in some functional, and all three put 62 of these pairs in the same order. That leaves out any level that one of them doesn't settle, on which they may agree less. On whether a dopant can turn positive, negative, both or neither anywhere in the gap, they agree for 13 of the 15 whose stable charges all three give."]}, "run_times": {"this_property": ["Our DFT code, r²SCAN single point (7 atoms, 121 k-points): 4 s on 4 vCPUs (AMD EPYC).", "Our DFT code, HSE06 single point with band energies (7 atoms, 121 k-points, bands at 3 k-points): 31 s on 16 vCPUs (AMD EPYC).", "Our DFT code, r²SCAN single point with band energies (7 atoms, 432 k-points, bands at 4 k-points): 5 s on 4 vCPUs (AMD EPYC).", "Our DFT code, r²SCAN DFPT Γ-point phonons, permittivity and Born charges with their ground state (7 atoms, 256 k-points, further k-points of its own for the field's response): 15 s on 16 vCPUs (AMD EPYC).", "pydefect, finite-size charge corrections, 9 runs: 2 s each on 4 vCPUs (Intel Xeon), summing to 18 s.", "Its runs, timed or not, include those on the perfect crystal, and the semilocal search for the defect's structures."]}}